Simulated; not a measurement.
{"formula": "Nd3Te4", "space_group": "I-43d", "property": "relaxed structure and ground state", "method": {"name": "SCAN", "program": "VASP 6.6.1", "in_general": "The crystal is relaxed with density functional theory in VASP, a plane-wave PAW code, using SCAN, a meta-GGA functional, with spin. DFT starts from a learned potential's guess (PET-MAD or PET-OMat) where that lies near the starting structure, and from the starting structure too where the guess goes far. A few collinear magnetic orders are tried wherever a moment survives, and the relaxation keeps the starting symmetry unless such an order lowers it. All this is at 0 K, for perfectly ordered crystals, without zero-point energy, spin–orbit coupling, a Hubbard U or long-range dispersion forces. VASP gives the energies, forces and stresses, and our own optimiser moves the atoms and the cell, with the stress corrected for the finite cutoff.", "caveats": ["Holding 4f in the core can leave false steps in formation energy against La and Lu, which keep it in the valence. We haven't measured them in SCAN. A frozen 4f shell overstates the lanthanides' contraction. In our r²SCAN tests against measured cells, insulators' volumes were typically 2% too large with Pr or Nd and 1 to 2% too small with Dy to Tm, against 0.5% too large with Y, La or Lu.", "Our PAW files hold the 4f electrons of Nd in the core, as those of a trivalent ion, so its 4f moments and levels are left out unless a method treats that shell by name."]}, "notes": ["Nd is calculated as trivalent, with its 4f electrons held in the core, so their moment and levels are left out.", "Holding 4f in the core can leave false steps in formation energy against La and Lu, which keep it in the valence. We haven't measured them in SCAN. A frozen 4f shell overstates the lanthanides' contraction. In our r²SCAN tests against measured cells, insulators' volumes were typically 2% too large with Pr or Nd and 1 to 2% too small with Dy to Tm, against 0.5% too large with Y, La or Lu.", "This is the lowest state found from two collinear starts."], "structure": {"cell": {"a": 9.524}, "sites": [["Nd", "12a", 0.375, 0, 0.25], ["Te", "16c", 0.0742, 0.0742, 0.0742]], "relaxed_in": "SCAN", "starting_structure": "a measured one from the Crystallography Open Database", "before_relaxation": {"space_group": "I-43d", "cell": {"a": 9.43}, "sites": [["Nd", "12a", 0.375, 0, 0.25], ["Te", "16c", 0.083, 0.083, 0.083]]}}, "values": {"volume_Å3_per_atom": 30.85, "density_g_per_cm3": 7.25, "formation_energy_eV_per_atom": -1.584, "band_gap_eV": 0.0, "magnetic_order_without_4f_moments": "none"}, "measured": ["Measured at an unlisted temperature: a = 9.430 Å (Inorganic Materials (USSR) 2, 1506, 1966; COD 1539507). The relaxed volume is 3.0% larger. In the measured cell, the relaxed fractional coordinates put every atom within 0.15 Å of its measured place."], "notes_on_the_results": {"notes": ["Relaxed Nd₃Te₄: space group I-43d, 14 atoms in the primitive cell, 30.85 Å³ per atom, 7.25 g/cm³", "Neighbours: Nd has 8 Te (4 at 3.20 and 4 at 3.39 Å). Te has 6 Nd (3 at 3.20 and 3 at 3.39 Å).", "Formation energy: −1.584 eV per atom, from double hcp Nd (space group P6_3/mmc) and trigonal Te (space group P3_121).", "Magnetism: no moments. Nd's 4f moment is left out, since its 4f electrons are held in the core.", "Band gap (SCAN): none, so it is a metal. The density of states at the Fermi level, averaged over about 0.1 eV, is 0.70 per eV per atom."]}, "run_times": {"this_calculation": ["VASP, SCAN single point, 6 runs (14 atoms): from 1.9 min (4×4×4 k-mesh, light settings) to 9.4 min (5×5×5 k-mesh, spin-polarised) on 4 vCPUs (Intel Xeon), summing to 30 min.", "The learned potential PET-OMat, finite-difference Hessian to precondition DFT's relaxation (14 atoms): 8 s on 4 vCPUs (Intel Xeon).", "VASP, SCAN relaxation (14 atoms, 4×4×4 k-mesh, 3 steps): 3.4 min on 16 vCPUs (AMD EPYC).", "VASP, SCAN single point with band energies (14 atoms, 5×5×5 k-mesh, bands at 32 k-points): 3.4 min on 16 vCPUs (AMD EPYC).", "Together these used 3.8 vCPU-hours."]}}